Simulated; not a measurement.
{"formula": "La2MnSnO6", "space_group": "R-3", "property": "lattice thermal conductivity", "of": {"temperature_K": 300}, "method": {"name": "harmonic phonons by finite displacements in r²SCAN+U", "program": "Our DFT code for the forces and phonopy 4.13 for the interpolation, with our own scripts for the force constants and sums", "known_error": "In our tests of r²SCAN, 11 of 136 crystals with a measured structure had an imaginary mode, and in 7 crystals whose lowest mode was at 20i to 73i cm⁻¹, VASP's lay within 9 cm⁻¹ of it."}, "notes": ["Its magnetic state has less symmetry than its space group, as has any distortion that comes with it, which can split modes, and where it makes two kinds of one named point, the softer is listed.", "Wavevectors q are in the reciprocal axes of the conventional cell.", "The values leave out spin–orbit coupling.", "The remaining notes are on the crystal's structure and ground state.", "In our tests on oxides of divalent Mn or Ni, the gap in r²SCAN with a U was mostly too narrow, by up to 1.8 eV.", "r²SCAN+U can choose the wrong magnetic order, or give one to a crystal that really has none."], "values": {"conductivity_W_per_m_K": null}, "structure": {"cell": {"a": 5.813, "c": 13.836}, "sites": [["La", "6c", 0, 0, 0.2534], ["Mn", "3a", 0, 0, 0], ["Sn", "3b", 0, 0, 0.5], ["O", "18f", 0.0141, 0.4136, 0.2507]], "relaxed_in": "r²SCAN+U (U = 1.7 eV on Mn)", "starting_structure": "a calculated one from the Alexandria database"}, "ground_state": {"method": "r²SCAN+U", "program": "our DFT code", "energy_above_hull_meV_per_atom": 20, "magnetic_order": "antiferromagnetic"}, "notes_on_the_results": {"notes": ["No conductivity was calculated, since the Boltzmann equation needs every phonon to be real.", "There are imaginary modes at 1 of the 9 wavevectors that were calculated. The lowest calculated mode is 33i cm⁻¹ at q = (1/5, 1/5, 0). It has 57% of its kinetic energy on O and 40% on La. O moves furthest. So the crystal would distort at 0 K, unless zero-point motion prevents it. Heat can make such a structure stable, which harmonic phonons can't show. The interpolation between the waves goes down to 53i cm⁻¹, which may be its own error."]}, "run_times": {"this_property": ["Our DFT code, r²SCAN+U single point, 167 runs (spin-polarised): from 22 s (20 atoms, 90 k-points) to 3.9 min (100 atoms, 18 k-points) on 16 vCPUs (AMD EPYC), summing to 3.2 h.", "Our DFT code, PBEsol+U single point (20 atoms, 36 k-points, spin-polarised): 19 s on 4 vCPUs (AMD EPYC).", "Our DFT code, PBEsol+U single point (20 atoms, 150 k-points, spin-polarised): 15 s on 16 vCPUs (AMD EPYC).", "Our DFT code, PBEsol+U relaxation (20 atoms, 36 k-points, spin-polarised, 7 steps): 17 s on 16 vCPUs (AMD EPYC).", "Our DFT code, PBEsol+U single point with band energies, 2 runs (20 atoms, 150 k-points, spin-polarised): 14 s (bands at 7 k-points) and 35 s (bands at 130 k-points) on 16 vCPUs (AMD EPYC).", "Our DFT code, PBEsol+U DFPT permittivity and Born charges with their ground state (20 atoms, 60 k-points, further k-points of its own for the field's response, spin-polarised): 75 s on 16 vCPUs (AMD EPYC).", "phonopy, phonon spectrum and thermal properties from given force constants (10 atoms): 5 s on 4 vCPUs (AMD EPYC).", "phonopy, phonon density of states from given force constants (10 atoms): 3 s on 4 vCPUs (AMD EPYC).", "Together these used 51 vCPU-hours."]}}